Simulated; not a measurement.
{"formula": "NaMoO2(PO4)", "space_group": "P2_1/c", "property": "relaxed structure and formation energy", "method": {"name": "r²SCAN", "program": "dft", "known_error": "On oxides and halides in our tests, it missed measured formation enthalpies by 0.07 eV per atom and volumes by 1% on average. Its competing phases and elements may have used any of our builds. Put on one zero, their energies agreed within 0.13 meV per atom in nine of ten, but about one magnetic run in fifty ended in another state."}, "notes": ["A learned potential took the relaxation's first steps, and DFT finished it. No distortion of lower symmetry was looked for, except any that an order of spins or orbitals brings, so the crystal may be unstable against one.", "The hull is built from a list of measured and predicted phases of these elements, in the same method. Most of those were relaxed by a learned potential and then loosely by DFT, which in a few left the potential's cell as it was.", "In our tests the cohesive energies of 22 transition metals missed by 0.4 eV per atom on average, and a compound carries its elements' errors in proportion.", "A label such as Na1 counts that element's sites, in the structure's order.", "The formation energy is relative to bcc Na, bcc Mo, black P (measured enthalpies usually start from red P or else from white P, which lies higher) and O₂ molecules.", "Our list of phases has no other structure of this formula, so none was compared.", "The gap in r²SCAN is typically 20 to 30% too narrow, by our tests."], "structure": {"cell": {"a": 6.362, "b": 11.994, "c": 13.467, "beta": 116.48}, "sites": [["Na", "4e", 0.0718, 0.2033, 0.1121], ["Na", "4e", 0.388, 0.6736, 0.8497], ["Mo", "4e", 0.1445, 0.1039, 0.8863], ["Mo", "4e", 0.3828, 0.6057, 0.1318], ["P", "4e", 0.1856, 0.1129, 0.4353], ["P", "4e", 0.3639, 0.5423, 0.6226], ["O", "4e", 0.0241, 0.1682, 0.7582], ["O", "4e", 0.0728, 0.5757, 0.1259], ["O", "4e", 0.0981, 0.5345, 0.3578], ["O", "4e", 0.1465, 0.6185, 0.59], ["O", "4e", 0.2066, 0.2357, 0.4702], ["O", "4e", 0.2792, 0.6784, 0.0094], ["O", "4e", 0.2913, 0.0928, 0.3536], ["O", "4e", 0.2944, 0.0692, 0.0628], ["O", "4e", 0.3216, 0.0467, 0.5408], ["O", "4e", 0.472, 0.108, 0.914], ["O", "4e", 0.4632, 0.7051, 0.2334], ["O", "4e", 0.4859, 0.5265, 0.7479]], "relaxed_in": "r²SCAN", "before_relaxation": {"source": "a calculated one from the Materials Project", "space_group": "P2_1/c", "cell": {"a": 6.456, "b": 12.221, "c": 13.746, "beta": 116.78}, "sites": [["Na", "4e", 0.0664, 0.202, 0.1103], ["Na", "4e", 0.3943, 0.6746, 0.8465], ["Mo", "4e", 0.1437, 0.1039, 0.8872], ["Mo", "4e", 0.3847, 0.6043, 0.1305], ["P", "4e", 0.1835, 0.1143, 0.4372], ["P", "4e", 0.3642, 0.541, 0.6228], ["O", "4e", 0.0174, 0.1685, 0.7593], ["O", "4e", 0.0757, 0.5822, 0.1287], ["O", "4e", 0.0942, 0.5342, 0.3572], ["O", "4e", 0.1478, 0.6172, 0.5885], ["O", "4e", 0.2115, 0.2365, 0.4705], ["O", "4e", 0.2775, 0.6767, 0.0078], ["O", "4e", 0.2952, 0.0875, 0.3605], ["O", "4e", 0.2961, 0.0691, 0.0625], ["O", "4e", 0.3061, 0.0497, 0.5436], ["O", "4e", 0.4698, 0.1062, 0.9112], ["O", "4e", 0.4762, 0.7042, 0.2322], ["O", "4e", 0.4805, 0.525, 0.7468]]}}, "values": {"formation_energy_eV_per_atom": -2.285, "energy_above_hull_meV_per_atom": 0, "cohesive_energy_eV_per_atom": 5.3, "band_gap_eV": 2.98, "gap_is_direct": false, "least_direct_gap_eV": 3.04, "density_g_per_cm3": 3.55, "volume_Å3_per_atom": 12.78, "magnetic_order": "none", "dimensions_of_bonding": 3, "is_polar": false, "nearest_neighbours_Å": {"P–O": 1.52, "Mo–O": 1.7, "Na–O": 2.34}, "neighbours": {"Na1": "7 O at 2.41 to 2.76 Å [1 more O at 3.20 Å]", "Na2": "6 O at 2.34 to 2.74 Å [2 more O at 3.20 to 3.26 Å]", "Mo1 and Mo2": "6 O (2 at 1.70 to 1.73 and 4 at 1.95 to 2.18 Å, the nearest two 105° apart) [MoO₆ octahedron, uneven bonds, angles 73 to 105°]", "P1 and P2": "4 O at 1.52 to 1.55 Å", "O1 and O6": "1 Mo at 1.72 to 1.73 Å and 2 Na at 2.36 to 2.62 Å", "O2, O7 and O10": "1 P at 1.54 to 1.55 Å and 1 Mo at 1.95 to 2.00 Å (P–O–Mo 133 to 141°)", "O3": "1 Mo at 1.70 Å and 1 Na at 2.41 Å", "O4, O8 and O12": "1 P at 1.52 to 1.55 Å, 1 Mo at 2.02 to 2.17 Å and 1 Na at 2.42 to 2.65 Å", "O5": "1 P at 1.53 Å, 1 Mo at 2.18 Å (P–O–Mo 136°) and 2 Na at 2.53 and 2.74 Å", "O9": "1 P at 1.52 Å, 1 Mo at 2.14 Å and 1 Na at 2.34 Å", "O11": "1 Mo at 1.71 Å and 2 Na at 2.34 and 2.76 Å"}, "shortest_distances_of_other_pairs_Å": {"Na–P": 3.04, "Na–Mo": 3.48, "Na–Na": 3.51}, "lowest_mixture_of_other_formulas": [{"formula": "NaPO3", "space_group": "P-1", "share_of_atoms": 0.556, "formation_energy_eV_per_atom": -2.407, "structure_is_from": "the Materials Project"}, {"formula": "MoO3", "space_group": "P2_1/c", "share_of_atoms": 0.444, "formation_energy_eV_per_atom": -2.069, "structure_is_from": "the Materials Project"}], "energy_above_that_mixture_meV_per_atom": -28}, "measured": ["Measured: volume 12.76 Å³/atom (diffraction)."], "notes_on_the_results": {"notes": ["Through its 7 O, Na1 shares a face with 1 Mo, edges with 2 Na, and corners with 4 Mo and 3 P. Through its 6 O, Na2 shares edges with 2 Na, 1 Mo and 1 P, and corners with 4 Mo and 1 P. Through its 6 O, Mo1 shares a face with 1 Na, and corners with 4 Na and 4 P. Through its 6 O, Mo2 shares an edge with 1 Na, and corners with 4 Na and 4 P. Through its 4 O, P1 shares an edge with 1 Na, and corners with 1 Na and 4 Mo. Through its 4 O, P2 shares corners with 3 Na and 4 Mo.", "The MoO₃ in the mixture lies 28 meV per atom below a measured form, which is in space group Pnma (COD 9014987).", "The relaxed crystal is itself among the listed phases, one from the Materials Project, and the Materials Project or the COD lists a sample in its space group.", "No moments survive from a start with parallel spins.", "The band gap is indirect, from Γ to the zone-boundary point k = (0.5, 0, 0). The least direct gap lies at a point near k = (0.19, 0, −0.19). Here k is in the reciprocal axes of the conventional cell."]}, "run_times": {"relaxation_and_ground_state": ["The learned potential PET-MAD, first guess at the structure, which DFT may not use (72 atoms): 20 s on 4 vCPUs (AMD EPYC).", "r²SCAN single point, 2 runs (72 atoms): 30 s (12 k-points, spin-polarised) and 42 s (54 k-points) on 16 vCPUs (Intel Xeon).", "r²SCAN relaxation (72 atoms, 12 k-points, 6 steps): 24 s on 16 vCPUs (Intel Xeon).", "r²SCAN single point with band energies, 2 runs (72 atoms, 12 k-points): 19 s (bands at 32 k-points) and 50 s (bands at 63 k-points) on 16 vCPUs.", "Together these used 45 vCPU-minutes."]}}